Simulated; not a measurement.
{"series": "dissociative adsorption, as the cover of the other sites changes (reaction: NH₃(g) → NH₂* + H*; crystal: Si; face: (001)-2×1 with rebonded SB steps; at the two atoms of the upper terrace's last dimer (bare Si and bare Si))", "what_changes": "the cover of the other sites", "about": "These values are gathered from the members' own records, and the series may have further members that aren't given here. A pair of members is compared in the methods that have both. The methods disagree on it if two put it in opposite orders, each by more than any stated margin, and it's otherwise too close to tell if one is within that margin. Signs are counted likewise. A percentage is null where the mean size is within the margin. Agreement between methods doesn't show that they're right.", "quantities": [{"quantity": "the barrier from the lowest earlier minimum on the surface to the saddle, in eV", "methods_and_checks": [{"for": ["H"], "about": "Plane-wave PAW DFT on slabs in the DFT code, with no zero-point terms. A learned potential proposed the structures, r²SCAN+rVV10 converged them, and any other method is a single point on those. This sort of step missed our check against measurements. Against 3 measured activation energies of hydrides' and HCl's sticking on Si(001) and Ge(001), with zero-point terms added and the lowest of our mechanisms for each, r²SCAN+rVV10 was off by 0.33 eV on average (98% of their mean size), and too low in each. On the same structures the error was 0.26 eV (77%) in HSE06-D3(BJ), 0.21 eV (62%) in rev-vdW-DF2, 0.19 eV (57%) in RPBE. An apparent activation energy of sticking is only a rough measure of the saddle's energy from the gas. RPBE has no dispersion term, so can put a state that dispersion binds, as it does a large adsorbed molecule, far too high. The methods' agreement is therefore also counted without it. A value “on a cluster” is a hybrid's on the slab, corrected to the named method on a cluster that is cut from it, and so isn't independent of that hybrid's."}, {"for": ["none"], "about": "Plane-wave PAW DFT on slabs in the DFT code, with no zero-point terms. A learned potential proposed the structures, r²SCAN+rVV10 converged them, and any other method is a single point on those. This sort of step missed our check against measurements. Against 3 measured activation energies of hydrides' and HCl's sticking on Si(001) and Ge(001), with zero-point terms added and the lowest of our mechanisms for each, r²SCAN+rVV10 was off by 0.33 eV on average (98% of their mean size), and too low in each. On the same structures the error was 0.26 eV (77%) in HSE06-D3(BJ), 0.21 eV (62%) in rev-vdW-DF2, 0.19 eV (57%) in RPBE. An apparent activation energy of sticking is only a rough measure of the saddle's energy from the gas. RPBE has no dispersion term, so can put a state that dispersion binds, as it does a large adsorbed molecule, far too high. The methods' agreement is therefore also counted without it."}], "members": [{"member": "H", "r²SCAN+rVV10": 0.72, "CCSD(T) on a cluster": 0.88, "HSE06-D3(BJ)": 0.78, "rev-vdW-DF2": 0.7, "RPBE": 0.71, "ωB97M-V on a cluster": 0.91}, {"member": "none", "note": "Its own record lists a doubt.", "r²SCAN+rVV10": 1.09, "HSE06-D3(BJ)": 1.16, "rev-vdW-DF2": 1.03, "RPBE": 1.03}], "agreement": {"margin": 0.03, "all methods but CCSD(T) on a cluster and RPBE and ωB97M-V on a cluster": {"on_each_member's_sign": {"agree": 2, "disagree": 0}, "on_each_pair's_order": {"agree": 1, "disagree": 0}}, "all methods": {"on_each_member's_sign": {"agree": 2, "disagree": 0}, "on_each_pair's_order": {"agree": 1, "disagree": 0}}, "HSE06-D3(BJ) against r²SCAN+rVV10": {"on_each_member's_sign": {"agree": 2, "disagree": 0}, "on_each_pair's_order": {"agree": 1, "disagree": 0}, "mean_difference": 0.065, "mean_absolute_difference_as_percent_of_the_mean_size": 7.2, "mean_absolute_difference_in_changes_between_members_as_percent_of_their_mean_size": 2.7}, "rev-vdW-DF2 against r²SCAN+rVV10": {"on_each_member's_sign": {"agree": 2, "disagree": 0}, "on_each_pair's_order": {"agree": 1, "disagree": 0}, "mean_difference": -0.04, "mean_absolute_difference_as_percent_of_the_mean_size": 4.4, "mean_absolute_difference_in_changes_between_members_as_percent_of_their_mean_size": 10.8}, "RPBE against r²SCAN+rVV10": {"on_each_member's_sign": {"agree": 2, "disagree": 0}, "on_each_pair's_order": {"agree": 1, "disagree": 0}, "mean_difference": -0.035, "mean_absolute_difference_as_percent_of_the_mean_size": 3.9, "mean_absolute_difference_in_changes_between_members_as_percent_of_their_mean_size": 13.5}}}, {"quantity": "the largest rise on the whole way from the reactants to the products, any desorption included, in eV", "methods_and_checks": [{"for": ["H"], "about": "Plane-wave PAW DFT on slabs in the DFT code, with no zero-point terms. A learned potential proposed the structures, r²SCAN+rVV10 converged them, and any other method is a single point on those. This sort of step missed our check against measurements. Against 3 measured activation energies of hydrides' and HCl's sticking on Si(001) and Ge(001), with zero-point terms added and the lowest of our mechanisms for each, r²SCAN+rVV10 was off by 0.33 eV on average (98% of their mean size), and too low in each. On the same structures the error was 0.26 eV (77%) in HSE06-D3(BJ), 0.21 eV (62%) in rev-vdW-DF2, 0.19 eV (57%) in RPBE. An apparent activation energy of sticking is only a rough measure of the saddle's energy from the gas. RPBE has no dispersion term, so can put a state that dispersion binds, as it does a large adsorbed molecule, far too high. The methods' agreement is therefore also counted without it. A value “on a cluster” is a hybrid's on the slab, corrected to the named method on a cluster that is cut from it, and so isn't independent of that hybrid's."}, {"for": ["none"], "about": "Plane-wave PAW DFT on slabs in the DFT code, with no zero-point terms. A learned potential proposed the structures, r²SCAN+rVV10 converged them, and any other method is a single point on those. This sort of step missed our check against measurements. Against 3 measured activation energies of hydrides' and HCl's sticking on Si(001) and Ge(001), with zero-point terms added and the lowest of our mechanisms for each, r²SCAN+rVV10 was off by 0.33 eV on average (98% of their mean size), and too low in each. On the same structures the error was 0.26 eV (77%) in HSE06-D3(BJ), 0.21 eV (62%) in rev-vdW-DF2, 0.19 eV (57%) in RPBE. An apparent activation energy of sticking is only a rough measure of the saddle's energy from the gas. RPBE has no dispersion term, so can put a state that dispersion binds, as it does a large adsorbed molecule, far too high. The methods' agreement is therefore also counted without it."}], "members": [{"member": "H", "r²SCAN+rVV10": 0.72, "CCSD(T) on a cluster": 0.88, "HSE06-D3(BJ)": 0.78, "rev-vdW-DF2": 0.7, "RPBE": 0.71, "ωB97M-V on a cluster": 0.91}, {"member": "none", "note": "Its own record lists a doubt.", "r²SCAN+rVV10": 1.09, "HSE06-D3(BJ)": 1.16, "rev-vdW-DF2": 1.03, "RPBE": 1.03}], "agreement": {"margin": 0.03, "all methods but CCSD(T) on a cluster and RPBE and ωB97M-V on a cluster": {"on_each_member's_sign": {"agree": 2, "disagree": 0}, "on_each_pair's_order": {"agree": 1, "disagree": 0}}, "all methods": {"on_each_member's_sign": {"agree": 2, "disagree": 0}, "on_each_pair's_order": {"agree": 1, "disagree": 0}}, "HSE06-D3(BJ) against r²SCAN+rVV10": {"on_each_member's_sign": {"agree": 2, "disagree": 0}, "on_each_pair's_order": {"agree": 1, "disagree": 0}, "mean_difference": 0.065, "mean_absolute_difference_as_percent_of_the_mean_size": 7.2, "mean_absolute_difference_in_changes_between_members_as_percent_of_their_mean_size": 2.7}, "rev-vdW-DF2 against r²SCAN+rVV10": {"on_each_member's_sign": {"agree": 2, "disagree": 0}, "on_each_pair's_order": {"agree": 1, "disagree": 0}, "mean_difference": -0.04, "mean_absolute_difference_as_percent_of_the_mean_size": 4.4, "mean_absolute_difference_in_changes_between_members_as_percent_of_their_mean_size": 10.8}, "RPBE against r²SCAN+rVV10": {"on_each_member's_sign": {"agree": 2, "disagree": 0}, "on_each_pair's_order": {"agree": 1, "disagree": 0}, "mean_difference": -0.035, "mean_absolute_difference_as_percent_of_the_mean_size": 3.9, "mean_absolute_difference_in_changes_between_members_as_percent_of_their_mean_size": 13.5}}}, {"quantity": "the saddle's energy from the gas, in eV", "methods_and_checks": [{"for": ["H"], "about": "Plane-wave PAW DFT on slabs in the DFT code, with no zero-point terms. A learned potential proposed the structures, r²SCAN+rVV10 converged them, and any other method is a single point on those. This sort of step missed our check against measurements. Against 3 measured activation energies of hydrides' and HCl's sticking on Si(001) and Ge(001), with zero-point terms added and the lowest of our mechanisms for each, r²SCAN+rVV10 was off by 0.33 eV on average (98% of their mean size), and too low in each. On the same structures the error was 0.26 eV (77%) in HSE06-D3(BJ), 0.21 eV (62%) in rev-vdW-DF2, 0.19 eV (57%) in RPBE. An apparent activation energy of sticking is only a rough measure of the saddle's energy from the gas. RPBE has no dispersion term, so can put a state that dispersion binds, as it does a large adsorbed molecule, far too high. The methods' agreement is therefore also counted without it. A value “on a cluster” is a hybrid's on the slab, corrected to the named method on a cluster that is cut from it, and so isn't independent of that hybrid's."}, {"for": ["none"], "about": "Plane-wave PAW DFT on slabs in the DFT code, with no zero-point terms. A learned potential proposed the structures, r²SCAN+rVV10 converged them, and any other method is a single point on those. This sort of step missed our check against measurements. Against 3 measured activation energies of hydrides' and HCl's sticking on Si(001) and Ge(001), with zero-point terms added and the lowest of our mechanisms for each, r²SCAN+rVV10 was off by 0.33 eV on average (98% of their mean size), and too low in each. On the same structures the error was 0.26 eV (77%) in HSE06-D3(BJ), 0.21 eV (62%) in rev-vdW-DF2, 0.19 eV (57%) in RPBE. An apparent activation energy of sticking is only a rough measure of the saddle's energy from the gas. RPBE has no dispersion term, so can put a state that dispersion binds, as it does a large adsorbed molecule, far too high. The methods' agreement is therefore also counted without it."}], "members": [{"member": "H", "r²SCAN+rVV10": -0.52, "CCSD(T) on a cluster": -0.24, "HSE06-D3(BJ)": -0.47, "rev-vdW-DF2": -0.45, "RPBE": -0.13, "ωB97M-V on a cluster": -0.42}, {"member": "none", "note": "Its own record lists a doubt.", "r²SCAN+rVV10": -0.51, "HSE06-D3(BJ)": -0.47, "rev-vdW-DF2": -0.4, "RPBE": -0.05}], "agreement": {"margin": 0.03, "all methods but CCSD(T) on a cluster and RPBE and ωB97M-V on a cluster": {"on_each_member's_sign": {"agree": 2, "disagree": 0}, "on_each_pair's_order": {"agree": 0, "disagree": 0, "too_close_to_tell": 1}}, "all methods": {"on_each_member's_sign": {"agree": 2, "disagree": 0}, "on_each_pair's_order": {"agree": 0, "disagree": 0, "too_close_to_tell": 1}}, "HSE06-D3(BJ) against r²SCAN+rVV10": {"on_each_member's_sign": {"agree": 2, "disagree": 0}, "on_each_pair's_order": {"agree": 0, "disagree": 0, "too_close_to_tell": 1}, "mean_difference": 0.045, "mean_absolute_difference_as_percent_of_the_mean_size": 8.7, "mean_absolute_difference_in_changes_between_members_as_percent_of_their_mean_size": null}, "rev-vdW-DF2 against r²SCAN+rVV10": {"on_each_member's_sign": {"agree": 2, "disagree": 0}, "on_each_pair's_order": {"agree": 0, "disagree": 0, "too_close_to_tell": 1}, "mean_difference": 0.09, "mean_absolute_difference_as_percent_of_the_mean_size": 17.5, "mean_absolute_difference_in_changes_between_members_as_percent_of_their_mean_size": null}, "RPBE against r²SCAN+rVV10": {"on_each_member's_sign": {"agree": 2, "disagree": 0}, "on_each_pair's_order": {"agree": 0, "disagree": 0, "too_close_to_tell": 1}, "mean_difference": 0.425, "mean_absolute_difference_as_percent_of_the_mean_size": 82.5, "mean_absolute_difference_in_changes_between_members_as_percent_of_their_mean_size": null}}}, {"quantity": "the adsorption energy, in eV", "methods_and_checks": [{"for": ["H"], "about": "Plane-wave PAW DFT on slabs in the DFT code, with no zero-point terms. A learned potential proposed the structures, r²SCAN+rVV10 converged them, and any other method is a single point on those. This sort of step missed our check against measurements. Against 3 measured activation energies of hydrides' and HCl's sticking on Si(001) and Ge(001), with zero-point terms added and the lowest of our mechanisms for each, r²SCAN+rVV10 was off by 0.33 eV on average (98% of their mean size), and too low in each. On the same structures the error was 0.26 eV (77%) in HSE06-D3(BJ), 0.21 eV (62%) in rev-vdW-DF2, 0.19 eV (57%) in RPBE. An apparent activation energy of sticking is only a rough measure of the saddle's energy from the gas. RPBE has no dispersion term, so can put a state that dispersion binds, as it does a large adsorbed molecule, far too high. The methods' agreement is therefore also counted without it. A value “on a cluster” is a hybrid's on the slab, corrected to the named method on a cluster that is cut from it, and so isn't independent of that hybrid's."}, {"for": ["none"], "about": "Plane-wave PAW DFT on slabs in the DFT code, with no zero-point terms. A learned potential proposed the structures, r²SCAN+rVV10 converged them, and any other method is a single point on those. This sort of step missed our check against measurements. Against 3 measured activation energies of hydrides' and HCl's sticking on Si(001) and Ge(001), with zero-point terms added and the lowest of our mechanisms for each, r²SCAN+rVV10 was off by 0.33 eV on average (98% of their mean size), and too low in each. On the same structures the error was 0.26 eV (77%) in HSE06-D3(BJ), 0.21 eV (62%) in rev-vdW-DF2, 0.19 eV (57%) in RPBE. An apparent activation energy of sticking is only a rough measure of the saddle's energy from the gas. RPBE has no dispersion term, so can put a state that dispersion binds, as it does a large adsorbed molecule, far too high. The methods' agreement is therefore also counted without it."}], "members": [{"member": "H", "r²SCAN+rVV10": -1.24, "CCSD(T) on a cluster": -1.13, "HSE06-D3(BJ)": -1.25, "rev-vdW-DF2": -1.15, "RPBE": -0.84, "ωB97M-V on a cluster": -1.32}, {"member": "none", "note": "Its own record lists a doubt.", "r²SCAN+rVV10": -1.6, "HSE06-D3(BJ)": -1.63, "rev-vdW-DF2": -1.42, "RPBE": -1.08}], "agreement": {"margin": 0.03, "all methods but CCSD(T) on a cluster and RPBE and ωB97M-V on a cluster": {"on_each_member's_sign": {"agree": 2, "disagree": 0}, "on_each_pair's_order": {"agree": 1, "disagree": 0}}, "all methods": {"on_each_member's_sign": {"agree": 2, "disagree": 0}, "on_each_pair's_order": {"agree": 1, "disagree": 0}}, "HSE06-D3(BJ) against r²SCAN+rVV10": {"on_each_member's_sign": {"agree": 2, "disagree": 0}, "on_each_pair's_order": {"agree": 1, "disagree": 0}, "mean_difference": -0.02, "mean_absolute_difference_as_percent_of_the_mean_size": 1.4, "mean_absolute_difference_in_changes_between_members_as_percent_of_their_mean_size": 5.6}, "rev-vdW-DF2 against r²SCAN+rVV10": {"on_each_member's_sign": {"agree": 2, "disagree": 0}, "on_each_pair's_order": {"agree": 1, "disagree": 0}, "mean_difference": 0.135, "mean_absolute_difference_as_percent_of_the_mean_size": 9.5, "mean_absolute_difference_in_changes_between_members_as_percent_of_their_mean_size": 25.0}, "RPBE against r²SCAN+rVV10": {"on_each_member's_sign": {"agree": 2, "disagree": 0}, "on_each_pair's_order": {"agree": 1, "disagree": 0}, "mean_difference": 0.46, "mean_absolute_difference_as_percent_of_the_mean_size": 32.4, "mean_absolute_difference_in_changes_between_members_as_percent_of_their_mean_size": 33.3}}}, {"quantity": "the reaction energy, in eV", "methods_and_checks": [{"for": ["H"], "about": "Plane-wave PAW DFT on slabs in the DFT code, with no zero-point terms. A learned potential proposed the structures, r²SCAN+rVV10 converged them, and any other method is a single point on those. This sort of step missed our check against measurements. Against 3 measured activation energies of hydrides' and HCl's sticking on Si(001) and Ge(001), with zero-point terms added and the lowest of our mechanisms for each, r²SCAN+rVV10 was off by 0.33 eV on average (98% of their mean size), and too low in each. On the same structures the error was 0.26 eV (77%) in HSE06-D3(BJ), 0.21 eV (62%) in rev-vdW-DF2, 0.19 eV (57%) in RPBE. An apparent activation energy of sticking is only a rough measure of the saddle's energy from the gas. RPBE has no dispersion term, so can put a state that dispersion binds, as it does a large adsorbed molecule, far too high. The methods' agreement is therefore also counted without it. A value “on a cluster” is a hybrid's on the slab, corrected to the named method on a cluster that is cut from it, and so isn't independent of that hybrid's."}, {"for": ["none"], "about": "Plane-wave PAW DFT on slabs in the DFT code, with no zero-point terms. A learned potential proposed the structures, r²SCAN+rVV10 converged them, and any other method is a single point on those. This sort of step missed our check against measurements. Against 3 measured activation energies of hydrides' and HCl's sticking on Si(001) and Ge(001), with zero-point terms added and the lowest of our mechanisms for each, r²SCAN+rVV10 was off by 0.33 eV on average (98% of their mean size), and too low in each. On the same structures the error was 0.26 eV (77%) in HSE06-D3(BJ), 0.21 eV (62%) in rev-vdW-DF2, 0.19 eV (57%) in RPBE. An apparent activation energy of sticking is only a rough measure of the saddle's energy from the gas. RPBE has no dispersion term, so can put a state that dispersion binds, as it does a large adsorbed molecule, far too high. The methods' agreement is therefore also counted without it."}], "members": [{"member": "H", "r²SCAN+rVV10": -2.33, "CCSD(T) on a cluster": -2.22, "HSE06-D3(BJ)": -2.25, "rev-vdW-DF2": -2.12, "RPBE": -1.82, "ωB97M-V on a cluster": -2.44}, {"member": "none", "note": "Its own record lists a doubt.", "r²SCAN+rVV10": -2.22, "HSE06-D3(BJ)": -2.16, "rev-vdW-DF2": -1.98, "RPBE": -1.66}], "agreement": {"margin": 0.03, "all methods but CCSD(T) on a cluster and RPBE and ωB97M-V on a cluster": {"on_each_member's_sign": {"agree": 2, "disagree": 0}, "on_each_pair's_order": {"agree": 1, "disagree": 0}}, "all methods": {"on_each_member's_sign": {"agree": 2, "disagree": 0}, "on_each_pair's_order": {"agree": 1, "disagree": 0}}, "HSE06-D3(BJ) against r²SCAN+rVV10": {"on_each_member's_sign": {"agree": 2, "disagree": 0}, "on_each_pair's_order": {"agree": 1, "disagree": 0}, "mean_difference": 0.07, "mean_absolute_difference_as_percent_of_the_mean_size": 3.1, "mean_absolute_difference_in_changes_between_members_as_percent_of_their_mean_size": 18.2}, "rev-vdW-DF2 against r²SCAN+rVV10": {"on_each_member's_sign": {"agree": 2, "disagree": 0}, "on_each_pair's_order": {"agree": 1, "disagree": 0}, "mean_difference": 0.225, "mean_absolute_difference_as_percent_of_the_mean_size": 9.9, "mean_absolute_difference_in_changes_between_members_as_percent_of_their_mean_size": 27.3}, "RPBE against r²SCAN+rVV10": {"on_each_member's_sign": {"agree": 2, "disagree": 0}, "on_each_pair's_order": {"agree": 1, "disagree": 0}, "mean_difference": 0.535, "mean_absolute_difference_as_percent_of_the_mean_size": 23.5, "mean_absolute_difference_in_changes_between_members_as_percent_of_their_mean_size": 45.5}}}]}